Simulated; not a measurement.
{"formula": "YSc2Zr2", "space_group": "P4/mbm", "property": "orbital make-up of the electronic states", "method": {"name": "r²SCAN, with Löwdin's projections of the states", "program": "our DFT code", "known_error": "In our tests on 61 crystals, our DFT code and VASP agreed within 0.05 eV on a centre and 1 point on a share nine times in ten, but another choice of orbitals often changes a share by 10 to 60% of itself, and typically moves a centre by 0.1 eV, or by 0.3 for an early metal's d and 0.7 for a metal's p."}, "notes": ["Our DFT code projects the states on free atoms' orbitals, made orthogonal by Löwdin's method, and our own script averages over energy, so counts and shares are approximate.", "A shell's centre is the mean energy of the middle 80% of its filled states, over all its element's atoms, and its marks are the means around their 10% and 90% points. Its count includes its share of the bonds, so a formally empty shell has one too.", "Energies are from the Fermi level, and states are counted down to −17 eV. A shell may have gaps between its marks, so its centre is a mean and needn't be a level. Weight in a distant band can pull a mark far out, and the centre too.", "Densities of states are of both spins, and are converged to about 5%, except beside narrow peaks and in dips. Those at the Fermi level are averaged over about 0.1 eV, so beside a steep edge they take in its tail.", "The rest of the states lies in shells that aren't named, such as most elements' outer s, or in no orbital, as between the atoms. Most metals' empty p shells aren't projected on, so their neighbours' counts and shares take in part of that weight.", "The d shells of Y and Sc are wide enough to take in part of the neighbours' states, so their weight in the filled states and at the Fermi level can be too high."], "caution": "The crystal's structure or ground state is in some doubt; see the notes after the results.", "structure": {"cell": {"a": 8.664, "c": 3.44}, "sites": [["Y", "2a", 0, 0, 0], ["Sc", "4h", 0.1721, 0.6721, 0.5], ["Zr", "4g", 0.3775, 0.8775, 0]], "relaxed_in": "r²SCAN", "starting_structure": "a calculated one from the Alexandria database"}, "values": {"filled_shells": {"Y 4d": {"electrons_per_atom": 2.0, "centre_eV": -1.28, "lower_mark_eV": -2.5, "upper_mark_eV": -0.4}, "Sc 3d": {"electrons_per_atom": 1.8, "centre_eV": -1.18, "lower_mark_eV": -2.2, "upper_mark_eV": -0.3}, "Zr 4d": {"electrons_per_atom": 3.3, "centre_eV": -1.26, "lower_mark_eV": -2.3, "upper_mark_eV": -0.3}}, "states_at_the_fermi_level_per_eV_per_atom": 0.88, "mean_states_per_eV_per_atom_in_ranges_from_the_fermi_level": {"−1.5 to 0 eV": 1.18, "−0.3 to 0 eV": 0.96, "0 to 0.3 eV": 1.19, "0 to 1.5 eV": 1.55}, "shares_at_the_fermi_level_percent": {"Zr 4d": 38, "Sc 3d": 36, "Y 4d": 13, "the rest": 13}, "states_at_the_fermi_level_per_eV_per_atom_of_its_element": {"Y 4d": 0.56, "Sc 3d": 0.79, "Zr 4d": 0.84}}, "ground_state": {"method": "r²SCAN", "program": "our DFT code", "energy_above_hull_meV_per_atom": 106, "magnetic_order": "antiferromagnetic"}, "notes_on_the_results": {"notes": ["Within 1.5 eV of the Fermi level the density of states, per eV and atom and averaged over about 0.1 eV, is highest (2.29) at +1.45 eV. Within 1.5 eV of the Fermi level it is lowest (0.72) at −0.45 eV.", "The remaining notes are on the crystal's structure and ground state.", "DFT often gives a metal weak moments that the real one lacks, so this one's may not be real."]}, "run_times": {"this_property": ["Our DFT code, r²SCAN single point with density of states (10 atoms, 160 k-points, 1,216-point k-mesh for the density of states, spin-polarised): 2.0 min on 16 vCPUs (Intel Xeon)."]}}